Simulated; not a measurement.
{"formula": "Na3CrF6", "space_group": "P2_1/c", "property": "electric field gradients and quadrupole couplings", "method": {"name": "r²SCAN+U (U = 1 eV on Cr)", "program": "dft", "known_error": "In our tests on 74 crystals, none a known magnet or with a U, 83 quadrupole couplings lay typically 10% from the measured ones, but small ones can be far off, and in four salts with nearly degenerate d orbitals Fe's Mössbauer splittings were mostly 1.6 to 3 times too large."}, "notes": ["The gradients are for atoms at rest. Vzz is the tensor's principal value of largest size. A coupling is the size of eQVzz/h, for the isotope's tabulated quadrupole moment Q (Stone, IAEA, INDC(NDS)-0833, 2021). A site's number counts its element's sites in the structure's order.", "The gradients are those of the magnetic state, whose order, uneven filling of the orbitals or slight distortion can give a site a gradient or an asymmetry that the structure's symmetry forbids. Where it makes a site's atoms differ, the largest is given. An NQR line leaves out the hyperfine field of that order, which would split it.", "The remaining notes are on the crystal's structure and ground state.", "In our tests on five chlorides and bromides, the gap in r²SCAN with a U was up to 1.5 eV too narrow. We have tested no fluoride, whose gap may be several eV too narrow.", "r²SCAN+U can choose the wrong magnetic order, or give one to a crystal that really has none."], "caution": "The crystal's structure or ground state is in some doubt; see the notes after the results.", "values": {"sites": {"Na1": {"Vzz_1e21_V_per_m2": -0.49, "asymmetry": 0.28, "Vzz_axis": "at 18° to its shortest bond (to F)", "isotope": "23Na", "quadrupole_coupling_size_MHz": 1.22, "highest_NQR_line_MHz": 0.62}, "Na2": {"Vzz_1e21_V_per_m2": -0.73, "asymmetry": 0.78, "Vzz_axis": "towards a neighbouring F", "isotope": "23Na", "quadrupole_coupling_size_MHz": 1.83, "highest_NQR_line_MHz": 1.0}, "Cr": {"Vzz_1e21_V_per_m2": -0.41, "asymmetry": 0.79, "isotope": "53Cr", "quadrupole_coupling_size_MHz": 1.48, "highest_NQR_line_MHz": 0.811}, "F1": {"Vzz_1e21_V_per_m2": 7.29, "asymmetry": 0.11}, "F2": {"Vzz_1e21_V_per_m2": 7.63, "asymmetry": 0.13}, "F3": {"Vzz_1e21_V_per_m2": 7.43, "asymmetry": 0.15}}}, "structure": {"cell": {"a": 5.43, "b": 5.697, "c": 9.495, "beta": 124.27}, "sites": [["Na", "2a", 0, 0, 0], ["Na", "4e", 0.2246, 0.0621, 0.7445], ["Cr", "2d", 0.5, 0, 0.5], ["F", "4e", 0.16, 0.1783, 0.4466], ["F", "4e", 0.2591, 0.7216, 0.4272], ["F", "4e", 0.3934, 0.0562, 0.2731]], "relaxed_in": "r²SCAN+U (U = 1 eV on Cr)", "starting_structure": "a measured one from the Crystallography Open Database"}, "ground_state": {"method": "r²SCAN+U", "program": "dft", "energy_above_hull_meV_per_atom": 0, "magnetic_order": "ferromagnetic", "kind_of_order_is_decided_in_this_method": false}, "notes_on_the_results": {"notes": ["The remaining notes are on the crystal's structure and ground state.", "The magnetic order is undecided, since the lowest states are too close to rank with confidence.", "The gap depends on the order: in r²SCAN+U and on the same k-points, another state, with opposed spins and no net moment, has a gap that is 0.07 eV wider."]}, "run_times": {"this_property": ["r²SCAN+U single point with electric field gradients (20 atoms, 200 k-points, spin-polarised): 31 s on 16 vCPUs (AMD EPYC)."]}}